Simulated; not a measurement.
{"material": "amorphous Ni₄₀Pd₄₀P₂₀", "nominal_atomic_percent": {"Ni": 40.0, "P": 20.0, "Pd": 40.0}, "how_its_cells_were_made": "The learned potential PET-MAD-S 1.6 cooled 6 melts of about 100 atoms (starting temperature 1600 to 1800 K) at 17 to 19 K/ps, with its pressure corrected to DFT's, to 45% of their starting temperature, and then to 300 K in a few ps. VASP, in r²SCAN at one k-point, without spin, then relaxed each glass's atoms and volume at 0 K. So fast a quench leaves more disorder than a real glass has, and the composition may really crystallise or unmix.", "cell": "Number 6 of 6. One cell's values scatter about the glass's.", "atoms_in_the_cell": {"Ni": 40, "P": 20, "Pd": 40}, "structure": {"method": "A learned potential's quench, relaxed in r²SCAN by VASP.", "cubic_cell_side_angstrom": 10.88, "positions_angstrom": {"Ni": [[1.29, 8.23, 5.47], [1.3, 5.72, 5.57], [0.54, 3.1, 6.11], [2.9, 2.22, 5.96], [2.13, 10.72, 4.81], [9.78, 7.87, 6.51], [10.11, 9.68, 2.41], [5.71, 8.16, 8.03], [6.82, 9.65, 6.32], [3.6, 4.71, 6.13], [4.95, 8.0, 2.98], [8.48, 5.42, 3.89], [6.12, 10.24, 3.57], [3.78, 9.6, 1.41], [6.95, 1.97, 5.19], [10.8, 9.46, 0.07], [8.75, 4.05, 9.46], [1.78, 9.01, 3.06], [9.54, 7.99, 9.05], [10.68, 0.67, 5.39], [8.6, 2.95, 7.18], [7.11, 3.53, 3.21], [6.67, 6.95, 10.02], [10.36, 1.27, 7.79], [4.81, 3.15, 4.45], [3.85, 1.07, 0.35], [1.6, 2.51, 8.25], [2.9, 7.18, 2.04], [3.67, 3.26, 9.95], [3.39, 6.71, 4.47], [8.87, 0.04, 0.63], [10.08, 5.37, 0.71], [10.5, 5.7, 8.69], [7.92, 6.03, 8.04], [6.09, 4.53, 10.25], [0.06, 1.06, 10.38], [7.49, 7.74, 3.07], [0.44, 7.32, 1.63], [8.93, 10.14, 7.36], [8.55, 1.51, 9.53]], "P": [[7.87, 9.68, 2.2], [2.17, 3.86, 4.78], [0.2, 9.74, 4.34], [5.17, 10.24, 7.63], [9.1, 4.1, 2.3], [2.09, 1.7, 10.22], [1.48, 0.81, 6.82], [1.89, 8.72, 0.79], [8.67, 1.01, 6.04], [3.94, 5.37, 10.06], [10.51, 3.62, 8.03], [5.15, 6.25, 5.81], [8.71, 6.18, 10.11], [0.73, 7.15, 7.43], [3.82, 9.73, 3.67], [6.89, 3.74, 8.35], [9.7, 10.51, 9.38], [7.86, 8.19, 7.6], [1.38, 6.84, 3.62], [5.95, 1.7, 3.24]], "Pd": [[0.41, 4.77, 3.05], [0.48, 9.59, 7.88], [3.72, 1.15, 8.39], [5.13, 2.96, 7.11], [5.24, 5.6, 8.07], [3.96, 7.66, 9.98], [7.53, 5.6, 1.38], [10.35, 2.27, 1.75], [5.94, 2.04, 9.87], [6.18, 8.62, 0.94], [8.75, 9.75, 4.7], [8.26, 1.01, 3.04], [0.34, 3.56, 10.25], [1.19, 7.48, 9.75], [7.57, 9.58, 9.58], [5.12, 3.21, 1.5], [4.79, 0.53, 5.56], [7.38, 7.19, 5.53], [3.08, 7.16, 7.17], [9.72, 5.23, 6.21], [1.39, 0.21, 1.59], [5.8, 5.67, 3.67], [3.26, 4.66, 2.95], [2.23, 4.99, 8.49], [2.19, 2.85, 1.33], [8.93, 7.91, 0.81], [1.24, 2.06, 3.76], [4.8, 8.57, 5.47], [7.87, 2.84, 0.74], [6.24, 0.52, 1.21], [4.93, 6.07, 1.13], [6.89, 0.97, 7.63], [3.76, 1.07, 2.95], [6.96, 4.51, 5.88], [2.01, 5.41, 0.48], [9.38, 3.0, 4.52], [10.02, 7.35, 3.98], [2.32, 10.17, 9.91], [2.97, 9.81, 7.06], [5.05, 10.17, 9.9]]}}, "density": {"method": "The volume that VASP's r²SCAN gave after the learned potential's quench.", "known_error": "Against 31 measured amorphous metals it was 3% high on average, and its root-mean-square error in a change was 9%.", "g_per_cm3": 9.31}, "resistivity": {"method": "Calculated by the Kubo–Greenwood formula, in r²SCAN without spin, by our plane-wave PAW DFT code, at 500 eV on a shifted 3×3×3 mesh. The formula's delta function is broadened to a half-width of 0.1 eV at 1/e of its height. The conductivity is averaged over the axes. The structure is VASP's relaxed one, with no thermal motion, so the temperature enters only by the Fermi function. Spin–orbit coupling, localisation beyond the cell, and a real sample's impurities, voids and surfaces are left out.", "known_error": "It narrowly missed our bar on 93 measured amorphous metals with under 40% of Mn, Fe and Co. It was about 10% low on average, and the root-mean-square error of the logarithm was 26% (32% among films), against 53% for one constant. By a split made afterwards, the 71 that are based on transition metals give 21% against 28%, with 83% of clearly different pairs in the right order, where our bar is 85%. All ten that measure over 300 µΩ cm came out at 0.4 to 0.7 of that. Only one of the 93 held nitrogen, and none was a boride or phosphide of an early transition metal.", "cautions": ["Some of these results are doubtful; see the notes after them."], "at_300_k_microohm_cm": 125.0, "at_other_broadenings_microohm_cm": {"0.05 eV": 120.0, "0.2 eV": 131.0, "0.4 eV": 138.0}, "notes_on_the_results": {"cautions": ["In this cell, the program found no broadening at which the conductivity is level at 300 K.", "Among the checked alloys that were calculated at 100 to 200 µΩ cm, one constant did as well as this method (22%), so a small difference from another such alloy may not be real."]}}, "density_of_states": {"method": "Our sums over the same levels, in r²SCAN without spin, by our plane-wave PAW DFT code, each broadened by exp(−x²/s²) with s = 0.15 eV, and counting both spins.", "known_error": "It wasn't checked against measurements. A measured Sommerfeld coefficient is larger than the bare one, by the electrons' coupling to vibrations and spins.", "at_the_fermi_level_per_ev_and_atom": 0.6}, "run_times": ["r²SCAN ground state and Kubo–Greenwood sums in our DFT code (100 atoms): 245 s on 16 vCPUs (AMD EPYC)."]}